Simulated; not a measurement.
{"formula": "VCr2Mn", "space_group": "I4/mmm", "property": "Bader charges", "method": {"name": "r²SCAN, with Bader's analysis of the density", "program": "our DFT code", "known_error": "In our tests on over 100 crystals, our DFT code's and VASP's mean charges of an element differed by 0.01 e in the median, and by about 0.3 e at most, in perchlorates, where our DFT code's match a calculation with all the electrons."}, "notes": ["Sites are numbered by element in the order of the structure's list, and are given only where an element's atoms differ by 0.05 e or more.", "A Bader charge is not an oxidation state: in a salt it's usually smaller, and in an alloy it also counts how the atoms share the space.", "Our own script averages the atoms' charges, and gives any maximum of the density on a bond between two like atoms of a non-metal or metalloid to those atoms.", "Electrons between the atoms, as in an electride, count as an atom's unless the density has a maximum there.", "The remaining notes are on the crystal's structure and ground state.", "r²SCAN puts the magnetic metals Cr, Fe and Co too low in energy beside many of their compounds, so one that has been made can seem unstable, most of all where that element is among its competing phases.", "r²SCAN can give a metal moments that are too large, or that the real one lacks, and can choose the wrong order.", "r²SCAN's large moments on Cr made several metals' volumes over 5% too large in our tests."], "values": {"mean_charges_e": {"V": 0.53, "Cr": -0.06, "Mn": -0.4}, "charges_of_unlike_sites_e": {"Cr1": -0.17, "Cr2": 0.04}, "mean_basin_volumes_Å3": {"V": 11.7, "Cr": 13.4, "Mn": 14.4}}, "structure": {"cell": {"a": 4.224, "c": 11.844}, "sites": [["V", "4e", 0, 0, 0.1259], ["Cr", "4c", 0, 0.5, 0], ["Cr", "4e", 0, 0, 0.378], ["Mn", "4d", 0, 0.5, 0.25]], "relaxed_in": "r²SCAN", "starting_structure": "a calculated one from the Alexandria database"}, "ground_state": {"method": "r²SCAN", "program": "our DFT code", "energy_above_hull_meV_per_atom": 23, "magnetic_order": "ferrimagnetic"}, "run_times": {"this_property": ["Our DFT code, r²SCAN single point with Bader charges (8 atoms, 864 k-points, spin-polarised): 90 s on 4 vCPUs (Intel Xeon)."]}}